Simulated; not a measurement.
{"formula": "Zr2Ir2SbAs", "space_group": "Pm", "property": "Mössbauer parameters", "of": {"nucleus": "121Sb"}, "method": {"name": "r²SCAN", "program": "dft", "known_error": "In our tests its isomer shifts missed 16 measured ones by 0.5 mm/s on average, and its quadrupole couplings missed 83 measured ones of various elements, three of them Sb's, by 10% in the median."}, "notes": ["The parameters are for atoms at rest. Velocities are for the γ ray of 37.13 keV. The coupling is eQVzz, for the ground level's tabulated quadrupole moment Q of −543 mb (Stone, IAEA, INDC(NDS)-0833, 2021). A site's number counts its element's sites in the structure's order.", "The isomer shift is against InSb, from the density at the nucleus by a straight line that is fitted to the measured shifts of 16 sites. In our tests that line put InSb itself at +0.47 mm/s, and not at zero. How well it ranks similar crystals hasn't been tested.", "Spin–orbit coupling is left out, which can move the gradients at and beside Ir and Sb. In our tests it moved some heavy elements' by next to nothing, and Bi's in Bi₂Se₃ by over half.", "Where the asymmetry is near 1, the signs and Vzz's axis say little.", "The remaining notes are on the crystal's structure and ground state.", "With spin–orbit coupling a gap in r²SCAN is usually too narrow, so it needn't be nearer the real one than the gap without."], "caution": "The crystal's structure or ground state is in some doubt; see the notes after the results.", "structure": {"cell": {"a": 10.792, "b": 4.408, "c": 10.792, "beta": 109.49}, "sites": [["Zr", "1a", 0, 0, 0], ["Zr", "1a", 0.2422, 0, 0.7452], ["Zr", "1a", 0.4895, 0, 0.4944], ["Zr", "1a", 0.7377, 0, 0.2504], ["Zr", "1b", 0.1228, 0.5, 0.3727], ["Zr", "1b", 0.3662, 0.5, 0.1248], ["Zr", "1b", 0.6126, 0.5, 0.8677], ["Zr", "1b", 0.8681, 0.5, 0.6249], ["Ir", "1a", 0.2448, 0, 0.4961], ["Ir", "1a", 0.4899, 0, 0.2494], ["Ir", "1a", 0.7418, 0, 0.9972], ["Ir", "1a", 0.9963, 0, 0.7514], ["Ir", "1b", 0.122, 0.5, 0.1243], ["Ir", "1b", 0.363, 0.5, 0.8688], ["Ir", "1b", 0.6135, 0.5, 0.6179], ["Ir", "1b", 0.864, 0.5, 0.3739], ["Sb", "1a", 0.4904, 0, 0.9969], ["Sb", "1a", 0.7422, 0, 0.7473], ["Sb", "1a", 0.9925, 0, 0.4972], ["Sb", "1b", 0.867, 0.5, 0.1228], ["As", "1a", 0.2443, 0, 0.2484], ["As", "1b", 0.1196, 0.5, 0.8727], ["As", "1b", 0.3671, 0.5, 0.6207], ["As", "1b", 0.6158, 0.5, 0.3738]], "relaxed_in": "r²SCAN", "starting_structure": "a calculated one from the Open Quantum Materials Database"}, "values": {"sites": {"Sb1": {"isomer_shift_mm_per_s": 2.66, "quadrupole_coupling_mm_per_s": 0.31, "Vzz_1e21_V_per_m2": -0.71, "asymmetry": 0.41, "Vzz_axis": "at 29° to its shortest bond (to Ir)"}, "Sb2": {"isomer_shift_mm_per_s": 2.66, "quadrupole_coupling_mm_per_s": 0.89, "Vzz_1e21_V_per_m2": -2.04, "asymmetry": 0.9, "Vzz_axis": "at 18° to its shortest bond (to Ir)"}, "Sb3": {"isomer_shift_mm_per_s": 2.66, "quadrupole_coupling_mm_per_s": -0.83, "Vzz_1e21_V_per_m2": 1.9, "asymmetry": 0.04, "Vzz_axis": "at 89° to its shortest bond (to Ir)"}, "Sb4": {"isomer_shift_mm_per_s": 2.68, "quadrupole_coupling_mm_per_s": -1.05, "Vzz_1e21_V_per_m2": 2.41, "asymmetry": 0.67, "Vzz_axis": "towards a neighbouring Ir"}}, "mean_isomer_shift_mm_per_s": 2.67}, "ground_state": {"method": "r²SCAN", "program": "dft", "energy_above_hull_meV_per_atom": 16, "magnetic_order": "none"}, "notes_on_the_results": {"notes": ["By Löwdin's projections, Sb2's valence shell holds 1.52 s and 3.64 p electrons, of which the p orbital along the axis of Vzz holds 1.22 electrons, and the two across it 1.21 each on average; Sb3's valence shell holds 1.52 s and 3.64 p electrons, of which the p orbital along the axis of Vzz holds 1.21 electrons, and the two across it 1.22 each on average; Sb4's valence shell holds 1.53 s and 3.64 p electrons, of which the p orbital along the axis of Vzz holds 1.20 electrons, and the two across it 1.22 each on average. These counts move charge from anions to cations, so they compare only between sites with like neighbours, and to about 0.03 electron. In our tests an imbalance of under 0.2 electron followed the gradient poorly. In a few test crystals an s electron was worth about −19 mm/s of shift, and a p electron +1.", "The remaining notes are on the crystal's structure and ground state.", "The ground state's band edges weren't searched for again with spin–orbit coupling, so its gap with that may be too wide.", "Without spin–orbit coupling, a narrow gap in r²SCAN of a compound of Sb, Te, Hg or Tl can be too wide as well as too narrow."]}, "run_times": {"this_property": ["r²SCAN single point with electric field gradients (24 atoms, 84 k-points): 28 s on 16 vCPUs (AMD EPYC).", "r²SCAN single point (24 atoms, 84 k-points): 46 s on 16 vCPUs (AMD EPYC).", "Together these used 20 vCPU-minutes."]}}